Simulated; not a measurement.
{"material": "amorphous Co₉₀B₁₀", "nominal_atomic_percent": {"B": 10.0, "Co": 90.0}, "how_its_cells_were_made": "The learned potential PET-OMat-S 1.0 cooled 4 melts of about 100 atoms (starting temperature 2600 to 2700 K) at 70 to 76 K/ps, with its pressure corrected to DFT's, to 45% of their starting temperature, and then to 300 K in a few ps. VASP, in r²SCAN at one k-point, with collinear spin from a ferromagnetic start, then relaxed each glass's atoms and volume at 0 K. So fast a quench leaves more disorder than a real glass has, and the composition may really crystallise or unmix.", "cell": "Number 3 of 4. One cell's values scatter about the glass's.", "atoms_in_the_cell": {"B": 10, "Co": 90}, "structure": {"method": "A learned potential's quench, relaxed in r²SCAN by VASP.", "cubic_cell_side_angstrom": 10.114, "positions_angstrom": {"B": [[2.77, 3.15, 1.79], [7.21, 4.28, 5.74], [5.99, 3.89, 8.47], [9.69, 7.21, 0.58], [9.17, 9.26, 8.42], [1.52, 9.77, 3.16], [4.2, 6.75, 5.63], [10.11, 6.68, 4.75], [4.34, 8.42, 2.58], [3.29, 1.41, 1.34]], "Co": [[1.99, 2.4, 10.11], [9.35, 4.78, 8.33], [8.41, 6.95, 6.09], [7.01, 1.58, 3.23], [6.45, 5.8, 2.08], [8.3, 7.27, 2.02], [8.2, 8.77, 0.07], [0.95, 0.66, 8.69], [1.12, 8.72, 5.02], [1.44, 6.54, 8.64], [9.16, 4.32, 6.05], [0.46, 8.66, 9.7], [3.68, 6.68, 9.14], [7.18, 8.22, 7.83], [5.96, 7.37, 9.65], [10.04, 2.62, 7.53], [6.22, 6.07, 5.43], [6.61, 3.31, 1.72], [8.26, 5.75, 4.01], [0.15, 8.78, 2.0], [4.18, 8.96, 0.53], [8.68, 4.69, 1.84], [0.27, 5.37, 0.25], [5.41, 0.81, 1.36], [6.79, 0.4, 7.06], [7.91, 6.11, 10.09], [6.85, 7.69, 3.82], [9.8, 0.31, 3.92], [2.43, 5.49, 2.63], [9.07, 8.22, 4.11], [6.29, 2.28, 5.36], [6.1, 2.07, 9.36], [2.65, 8.84, 8.91], [0.66, 6.04, 6.54], [1.87, 7.17, 0.74], [7.68, 3.79, 9.8], [4.92, 1.74, 7.42], [2.4, 7.96, 2.81], [7.46, 2.99, 7.41], [0.28, 6.48, 2.62], [3.82, 4.81, 4.77], [0.84, 8.64, 7.36], [6.03, 4.25, 4.0], [2.16, 6.52, 4.77], [7.41, 9.95, 4.81], [3.91, 3.67, 8.6], [7.71, 1.3, 0.71], [8.94, 9.35, 6.41], [3.14, 5.33, 7.03], [5.33, 4.17, 6.63], [5.63, 9.74, 3.42], [2.29, 1.0, 4.63], [0.45, 4.77, 4.14], [9.91, 0.59, 0.68], [2.39, 2.18, 7.58], [1.52, 4.19, 8.48], [2.78, 4.84, 0.34], [3.71, 2.64, 5.66], [4.58, 2.19, 3.33], [6.21, 8.32, 1.61], [1.41, 1.55, 2.39], [4.22, 6.7, 1.33], [2.86, 0.01, 6.83], [7.17, 5.48, 7.78], [9.79, 2.82, 9.94], [3.58, 8.69, 4.75], [3.74, 0.92, 9.31], [4.43, 2.9, 0.66], [5.49, 5.04, 10.07], [2.89, 7.66, 6.85], [5.2, 6.71, 7.45], [4.78, 0.52, 5.38], [6.21, 9.85, 9.52], [1.56, 3.81, 6.02], [0.26, 2.49, 4.45], [2.39, 3.32, 3.78], [8.25, 3.44, 4.01], [8.58, 1.68, 5.78], [7.99, 9.73, 2.37], [3.45, 0.08, 2.78], [0.82, 3.86, 1.89], [2.03, 9.91, 0.85], [8.5, 1.01, 8.6], [9.23, 7.15, 8.36], [4.66, 6.73, 3.64], [5.76, 8.44, 5.76], [0.63, 0.78, 6.26], [9.15, 2.27, 2.26], [4.8, 9.15, 7.83], [4.46, 4.48, 2.32]]}}, "density": {"method": "The volume that VASP's r²SCAN gave after the learned potential's quench.", "known_error": "Against 31 measured amorphous metals it was 3% high on average, and its root-mean-square error in a change was 9%.", "g_per_cm3": 8.69}}